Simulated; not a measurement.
{"formula": "C17H19ClN2S", "space_group": "Pc", "property": "refractive index and optical absorption", "method": {"name": "r²SCAN+rVV10 by independent particles, moved to HSE06's gap, without excitons, local fields, phonons or spin–orbit coupling", "program": "dft", "known_error": "In our tests on three crystals of molecules or rare-gas atoms the refractive index was 6 to 9% too high, partly because their relaxed cells are denser than the measured ones."}, "notes": ["Local fields, which are strong in a molecule or a molecular ion, would lower the index most along its bonds, and can halve the birefringence.", "The onsets rest on HSE06's gap, which is too narrow in such crystals, and leave out excitons, which lower a real edge and so take back much of that error, or reverse it. In our two tests, that gap lay 0.3 and 0.4 eV above the measured edge of absorption.", "Coordinates of k are in the reciprocal axes of the conventional cell.", "The remaining notes are on the crystal's structure and ground state.", "In a crystal of molecules, the gap in r²SCAN+rVV10 was typically 35 to 45% narrower than by G₀W₀ in our tests."], "values": {"refractive_index_at_long_wavelengths": 1.76, "electronic_permittivity": 3.11, "refractive_index_at_589_nm": 1.8, "refractive_index_at_589_nm_by_polarisation": {"along b": 1.72, "at 3° from a": 1.8, "nearly perpendicular to the ab plane": 1.89}, "birefringence_at_long_wavelengths": 0.155, "birefringence_at_589_nm": 0.171, "abbe_number": 27, "onset_of_direct_absorption_at_1_per_μm_eV": 5.15, "onset_above_band_gap_eV": 0.06, "onset_of_direct_absorption_at_10_per_μm_eV": 5.35, "direct_absorption_at_589_nm_per_μm": 0, "efficiency_of_an_ideal_solar_cell_0.5_μm_thick_by_direct_absorption_percent": 0.0}, "structure": {"cell": {"a": 8.944, "b": 9.21, "c": 11.276, "beta": 123.24}, "sites": [["C", "2a", 0, 0.0246, 0], ["C", "2a", 0.0566, 0.1651, 0.9976], ["C", "2a", 0.0643, 0.0387, 0.6322], ["C", "2a", 0.1659, 0.2419, 0.1217], ["C", "2a", 0.1778, 0.0366, 0.2577], ["C", "2a", 0.2266, 0.1792, 0.2533], ["C", "2a", 0.3347, 0.3479, 0.7825], ["C", "2a", 0.3407, 0.2717, 0.3825], ["C", "2a", 0.3494, 0.3193, 0.9093], ["C", "2a", 0.368, 0.226, 0.5222], ["C", "2a", 0.456, 0.3504, 0.6286], ["C", "2a", 0.4768, 0.318, 0.768], ["C", "2a", 0.5064, 0.2603, 0.0235], ["C", "2a", 0.6329, 0.2588, 0.8821], ["C", "2a", 0.6484, 0.2302, 1.0096], ["C", "2a", 0.6845, 0.3727, 0.5662], ["C", "2a", 0.8675, 0.0508, 0.3641], ["H", "2a", 0.0241, 0.1488, 0.637], ["H", "2a", 0.2011, 0.3533, 0.1157], ["H", "2a", 0.2127, 0.3938, 0.693], ["H", "2a", 0.2251, -0.0158, 0.3585], ["H", "2a", 0.2375, 0.2067, 0.506], ["H", "2a", 0.2385, 0.3453, 0.9193], ["H", "2a", 0.2852, 0.3815, 0.3577], ["H", "2a", 0.3669, 0.4445, 0.5815], ["H", "2a", 0.4475, 0.1266, 0.564], ["H", "2a", 0.5183, 0.2396, 0.123], ["H", "2a", 0.7148, 0.4494, 0.7423], ["H", "2a", 0.7451, 0.2371, 0.8732], ["H", "2a", 0.7727, 0.1867, 0.098], ["H", "2a", 0.7335, 0.0428, 0.3445], ["H", "2a", 0.8806, 0.4233, 0.5319], ["H", "2a", 0.9184, 0.4738, 0.6982], ["H", "2a", 0.8631, 0.0004, 0.2746], ["H", "2a", 0.8974, 0.1662, 0.3667], ["H", "2a", 1.0096, 0.217, 0.8965], ["N", "2a", 0.6294, 0.3899, 0.6529], ["N", "2a", 0.8457, 0.4175, 0.6047], ["S", "2a", 0.5592, 0.2861, 0.4031], ["Cl", "2a", 0.9806, 0.4427, 0.3988]], "relaxed_in": "r²SCAN+rVV10", "starting_structure": "a measured one from the Crystallography Open Database"}, "ground_state": {"method": "r²SCAN+rVV10", "program": "dft", "energy_above_hull_meV_per_atom": 145, "magnetic_order": "none"}, "notes_on_the_results": {"notes": ["Every transition is moved up by 0.80 eV, which makes the least direct gap 5.09 eV, as in HSE06. That is also its band gap.", "The transition across r²SCAN+rVV10's least direct gap, at the zone-boundary point k = (0.5, 0, 0), is weak: its Kane energy 2|p|²/m is 0.09 eV, as a mean over polarisations. The first transition at that point whose mean Kane energy is 1 eV or more lies 0.30 eV higher.", "Some polarisation reaches 1 per μm at 5.10 eV, and at 5.20 eV all of them do, a spread of 0.10 eV. The first polarisation lies along b and the last at 9° from a, 90° apart.", "Up to 12 eV, the mean ε₂, smoothed by 0.1 eV, has a peak of 6.6 at 5.9 eV.", "The remaining notes are on the crystal's structure and ground state.", "Its volume ends 6% smaller than in the measured structure from which it began. The calculation leaves out thermal and zero-point expansion."]}, "run_times": {"this_property": ["HSE06 single point with band energies (80 atoms, 12 k-points, bands at 7 k-points): 45 s on 32 vCPUs (Intel Xeon).", "r²SCAN+rVV10 single point with independent-particle optics (80 atoms, 24 k-points, 300 bands, k·p interpolation between the k-points): 81 s on 16 vCPUs (AMD EPYC).", "r²SCAN+rVV10 single point with independent-particle optics (80 atoms, 24 k-points, 1 k-point for the optics, 120 empty bands): 45 s on 16 vCPUs (AMD EPYC).", "Together these used 58 vCPU-minutes."]}}